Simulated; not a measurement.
{"material": "amorphous SiO₂/largely crystalline HfO₂ with an oxide layer of 50% Rb and 50% Sr, at 10.9×10¹⁴ cations/cm²", "family": "thinner and thicker dipole layers between amorphous silica and largely crystalline hafnia", "design": {"dopant": "Rb", "codopant": "Sr", "share": 50, "cations": 12}, "added_cations_1e14_per_cm2": {"Rb": 5.44, "Sr": 5.44}, "method": "Learned potentials made this structure. NEP89 quenched the two films, and PET-MAD relaxed them, and then, with every mass set to 25 u, melted the middle of the stack at 5000 K, held it at 3200 K for 4.5 ps, cooled it to 1400 K in 9 ps and then to 100 K, and relaxed it. r²SCAN at 500 eV (PAW, Γ point, dipole correction) then relaxed it for up to 12 steps, towards 0.12 eV/Å. Atoms tagged 0 stayed where the potentials put them, and those tagged 2 moved as one body. The undoped stacks' and crystalline oxides' values were calculated beforehand in the DFT code, with the same PAW files. A threshold shift is the vacuum step of a blank, which is the same stack with a layer of HfO₂, less this stack's. The blank's layer has as many cations as this one. What HSE06 adds to the blank is taken from a blank with eight. No cell was tested for whether bonds still join the silica to the hafnia.", "check_against_measurements": "At this dose the method failed its check. With La, Al and Y, mean shifts from the blank were 0.37 V off, where predicting no shift gives 0.29, though the three came out in the measured order. From the stack with no layer, which wasn't the check's zero, they were 0.20 V off. The measured values were interpolated or scaled from other doses, and the other elements and quantities are unchecked at this one. No measured shift was compared for Rb. Measured with Sr alone, in other stacks: the most negative of five caps of unknown dose (Kirsch et al., Applied Physics Letters, 2008), whose shifts were 0.25 to 0.6 V in size (Sivasubramani et al., VLSI Symposium 2007).", "limits": "There is no silicon channel, gate metal or fixed charge, and the layer was put at the interface by hand. The potentials have no explicit long-range electrostatics. PET-MAD's energies favour large dipoles more than r²SCAN's do, so it probably exaggerates differences between layers. The slab's free faces can set its gap. The melt's height is fixed by an assumed volume for each oxide, which the added thickness mostly repeats.", "note": "This is one small glass. Its step scatters from glass to glass by 0.6 to 1.2 V, depending on the layer, so only the mean of many is a prediction. A state's shares are as the DFT code divides it among the atoms, and another division would give other shares.", "zero_of_the_shifts": "The blank only adds HfO₂ to HfO₂, which should shift nothing, yet its vacuum step lies 0.41 ± 0.05 V from that of the stack with no layer, for an unknown cause. So the zero of these shifts is unsure by about that much, and those from the blank were mostly more negative than the measured ones.", "threshold_shift_of_all_cells_V": {"mean": -2.36, "standard_error": 0.113, "cells": 120, "mean_from_the_stack_with_no_layer": -1.944}, "r2SCAN": {"vacuum_step_hafnia_less_silica_eV": 1.268, "slab_gap_eV": 2.996, "highest_filled_state_shares": {"O": 0.89, "Si": 0.0, "Hf": 0.02, "Rb": 0.0, "Sr": 0.09}, "lowest_empty_state_shares": {"O": 0.69, "Si": 0.26, "Hf": 0.0, "Rb": 0.03, "Sr": 0.02}, "threshold_shift_V": -2.525, "largest_force_left_eV_per_angstrom": 0.105, "dopants": {"Rb": {"effective_coordination_number": 6.41, "oxygen_bond_angstrom": 2.855, "share_of_its_oxygens_on_Si": 0.53, "share_of_its_oxygens_on_Hf": 0.5}, "Sr": {"effective_coordination_number": 4.71, "oxygen_bond_angstrom": 2.496, "share_of_its_oxygens_on_Si": 0.41, "share_of_its_oxygens_on_Hf": 0.59}}, "Si_O_Si_bridges": 46, "oxygens_on_one_Si": 5, "O_O_bonds": 0}, "HSE06_on_that_structure": {"vacuum_step_hafnia_less_silica_eV": 1.168, "slab_gap_eV": 3.957}, "structure_from_the_learned_potentials": {"cell_angstrom": [10.5, 10.5, 31.0], "elements": "O Si Si O O Si Si O O Si O O Si O O O O O Si O O O O O O O O O Si O O Si O O O Si Si O O O Si O O O Si O O Si O O Si Si Si O Si O O O O Si O O Si Si Si O Si Si O O O O Hf Hf O Hf Hf O O O Hf Hf O O O O O O O O O O Hf O O O Hf Hf Hf O O O O O O Hf O Hf O O O O O O O O O Hf Hf Hf O O O Hf O O O Hf O O Hf Hf Hf O O Hf O O Hf O O Hf O Hf Rb O O Rb Sr O O Sr Sr O O Rb Rb O O Sr Sr Sr O Rb Rb", "tags": "100010111110100100110000101010101110111100001000010111000110101000100110121112112212122212122221121221112221121211222221211111121211212222111122111111111111111111111", "positions_angstrom": [[10.051, 0.017, 10.207], [2.773, 7.508, 6.376], [5.548, 6.995, 7.18], [3.584, 1.217, 8.121], [1.66, 1.909, 9.986], [3.217, 6.475, 8.886], [10.113, 4.992, 10.893], [3.695, 4.975, 12.859], [3.91, 0.785, 10.768], [3.97, 0.862, 12.586], [8.446, 2.387, 9.666], [2.497, 7.604, 7.975], [1.31, 2.289, 11.545], [8.548, 8.969, 6.218], [0.393, 4.509, 6.954], [0.228, 1.288, 12.279], [6.854, 7.806, 7.692], [10.115, 5.268, 9.317], [3.264, 1.758, 9.673], [1.973, 7.66, 12.65], [9.142, 8.653, 8.788], [6.147, 5.694, 6.418], [2.276, 0.732, 5.988], [8.913, 0.657, 7.755], [0.596, 3.813, 11.476], [10.33, 0.14, 5.61], [8.052, 2.639, 12.561], [8.212, 4.478, 7.661], [9.847, 0.01, 11.815], [4.796, 1.503, 5.838], [8.528, 4.665, 11.112], [2.027, 4.667, 6.908], [2.967, 6.454, 10.468], [6.686, 8.776, 11.667], [3.836, 3.26, 9.919], [0.05, 9.358, 9.208], [5.267, 3.967, 9.866], [2.639, 2.075, 12.44], [3.378, 9.841, 12.794], [3.663, 7.906, 14.716], [6.69, 4.342, 7.119], [7.545, 0.778, 5.494], [4.416, 7.71, 6.223], [2.776, 3.269, 6.498], [6.903, 10.328, 11.626], [5.593, 3.934, 8.261], [2.401, 5.958, 5.94], [9.656, 5.201, 7.77], [9.346, 6.672, 7.159], [5.729, 0.7, 12.399], [8.824, 0.057, 6.223], [4.009, 5.967, 11.684], [0.717, 7.856, 11.678], [0.933, 8.332, 10.131], [1.202, 10.078, 6.315], [2.55, 5.073, 8.396], [4.798, 6.534, 8.54], [10.341, 9.045, 12.374], [5.269, 5.363, 10.751], [6.364, 1.635, 6.251], [6.315, 3.134, 10.741], [6.475, 1.238, 7.834], [7.921, 3.093, 11.08], [3.366, 1.736, 6.605], [7.773, 1.135, 8.817], [0.888, 9.844, 7.906], [3.43, 8.282, 13.214], [8.456, 7.984, 7.483], [6.737, 3.186, 6.006], [4.5, 7.422, 12.253], [7.134, 0.233, 10.018], [1.851, 8.677, 5.722], [2.6, 0.884, 18.899], [4.544, 2.141, 25.08], [10.476, 7.503, 20.342], [7.783, 3.287, 21.224], [1.196, 8.827, 21.244], [2.792, 0.993, 25.504], [2.259, 2.503, 20.102], [6.257, 9.767, 21.857], [2.79, 10.059, 23.977], [6.296, 10.057, 23.975], [0.362, 2.232, 18.395], [4.543, 3.394, 23.498], [6.207, 9.518, 17.622], [6.295, 8.684, 25.445], [9.793, 8.684, 25.456], [8.054, 8.646, 23.493], [5.916, 6.374, 17.62], [2.791, 6.246, 25.505], [4.245, 10.35, 19.68], [4.543, 0.67, 23.689], [9.791, 4.804, 23.981], [8.043, 5.922, 23.685], [6.294, 0.992, 25.503], [2.838, 7.64, 21.042], [9.198, 5.969, 19.995], [4.543, 7.392, 25.077], [3.908, 2.166, 16.117], [1.035, 8.646, 23.493], [8.045, 3.396, 23.496], [9.653, 4.526, 21.567], [5.359, 7.812, 19.87], [9.377, 1.96, 20.555], [1.042, 0.673, 23.688], [2.79, 4.805, 23.983], [4.542, 5.919, 23.69], [0.41, 3.154, 20.294], [4.595, 1.868, 18.085], [6.294, 3.434, 25.451], [2.771, 10.084, 21.906], [8.045, 0.673, 23.685], [2.498, 3.528, 16.203], [7.751, 4.504, 19.601], [1.042, 3.395, 23.501], [2.789, 8.685, 25.445], [6.293, 6.244, 25.504], [8.045, 2.14, 25.079], [6.293, 4.806, 23.98], [6.114, 0.765, 18.797], [4.544, 8.644, 23.493], [6.641, 1.882, 20.392], [1.522, 6.241, 16.921], [6.864, 7.86, 18.506], [7.721, 7.256, 20.625], [9.863, 9.778, 21.871], [6.311, 4.487, 21.901], [8.044, 7.392, 25.076], [7.669, 1.609, 17.765], [9.789, 3.432, 25.455], [8.071, 9.063, 21.343], [9.295, 0.846, 18.559], [1.04, 7.393, 25.078], [0.28, 4.816, 19.174], [9.79, 6.24, 25.505], [9.793, 10.054, 23.978], [9.793, 0.989, 25.506], [1.04, 5.92, 23.689], [4.363, 8.928, 21.216], [9.946, 4.2, 16.141], [8.009, 9.912, 19.526], [0.957, 4.425, 17.245], [2.793, 3.435, 25.456], [1.042, 2.139, 25.083], [1.195, 5.278, 14.081], [10.382, 6.415, 11.687], [9.77, 10.17, 17.13], [4.843, 9.221, 9.498], [5.353, 5.412, 19.981], [5.438, 3.381, 15.861], [6.681, 5.5, 14.33], [4.596, 5.758, 15.464], [7.177, 6.626, 12.398], [8.674, 6.847, 18.174], [8.352, 0.115, 12.372], [7.278, 0.05, 15.262], [4.33, 2.039, 21.488], [1.309, 9.92, 19.476], [4.194, 1.429, 14.193], [7.608, 4.588, 16.722], [0.241, 8.108, 17.844], [5.88, 3.336, 13.47], [2.615, 0.677, 16.954], [3.601, 8.461, 17.362], [0.439, 1.404, 15.268]]}, "structure_after_r2SCAN": {"cell_angstrom": [10.5, 10.5, 31.0], "elements": "O Si Si O O Si Si O O Si O O Si O O O O O Si O O O O O O O O O Si O O Si O O O Si Si O O O Si O O O Si O O Si O O Si Si Si O Si O O O O Si O O Si Si Si O Si Si O O O O Hf Hf O Hf Hf O O O Hf Hf O O O O O O O O O O Hf O O O Hf Hf Hf O O O O O O Hf O Hf O O O O O O O O O Hf Hf Hf O O O Hf O O O Hf O O Hf Hf Hf O O Hf O O Hf O O Hf O Hf Rb O O Rb Sr O O Sr Sr O O Rb Rb O O Sr Sr Sr O Rb Rb", "tags": "100010111110100100110000101010101110111100001000010111000110101000100110121112112212122212122221121221112221121211222221211111121211212222111122111111111111111111111", "positions_angstrom": [[10.056, 0.024, 10.188], [2.773, 7.508, 6.376], [5.548, 6.995, 7.18], [3.584, 1.217, 8.121], [1.65, 1.915, 9.942], [3.217, 6.475, 8.886], [10.103, 4.984, 10.887], [3.667, 4.942, 12.79], [3.929, 0.804, 10.721], [3.973, 0.816, 12.512], [8.449, 2.387, 9.644], [2.497, 7.604, 7.975], [1.305, 2.287, 11.511], [8.548, 8.969, 6.218], [0.393, 4.509, 6.954], [0.216, 1.298, 12.235], [6.854, 7.806, 7.692], [10.115, 5.268, 9.317], [3.255, 1.778, 9.657], [1.974, 7.615, 12.603], [9.142, 8.653, 8.788], [6.147, 5.694, 6.418], [2.276, 0.732, 5.988], [8.913, 0.657, 7.755], [0.596, 3.809, 11.439], [10.33, 0.14, 5.61], [8.058, 2.584, 12.528], [8.212, 4.478, 7.661], [9.854, 0.006, 11.798], [4.796, 1.503, 5.838], [8.524, 4.64, 11.098], [2.027, 4.667, 6.908], [2.982, 6.453, 10.457], [6.75, 8.709, 11.561], [3.829, 3.277, 9.897], [0.05, 9.358, 9.208], [5.269, 3.961, 9.867], [2.64, 2.056, 12.371], [3.342, 9.802, 12.659], [3.635, 7.92, 14.664], [6.69, 4.342, 7.119], [7.545, 0.778, 5.494], [4.416, 7.71, 6.223], [2.776, 3.269, 6.498], [6.932, 10.266, 11.582], [5.593, 3.934, 8.261], [2.401, 5.958, 5.94], [9.656, 5.201, 7.77], [9.346, 6.672, 7.159], [5.733, 0.602, 12.309], [8.824, 0.057, 6.223], [4.03, 5.962, 11.664], [0.713, 7.849, 11.66], [0.935, 8.323, 10.11], [1.202, 10.078, 6.315], [2.55, 5.073, 8.396], [4.798, 6.534, 8.54], [10.366, 9.052, 12.354], [5.287, 5.362, 10.726], [6.364, 1.635, 6.251], [6.315, 3.11, 10.714], [6.475, 1.238, 7.834], [7.92, 3.074, 11.066], [3.366, 1.736, 6.605], [7.773, 1.135, 8.817], [0.888, 9.844, 7.906], [3.416, 8.27, 13.164], [8.456, 7.984, 7.483], [6.737, 3.186, 6.006], [4.512, 7.416, 12.222], [7.158, 0.201, 9.982], [1.851, 8.677, 5.722], [2.385, 0.832, 18.656], [4.292, 2.073, 24.749], [10.291, 7.434, 19.997], [7.567, 3.234, 20.932], [0.954, 8.767, 20.942], [2.541, 0.925, 25.174], [2.053, 2.464, 19.846], [6.014, 9.721, 21.528], [2.539, 9.99, 23.646], [6.044, 9.989, 23.644], [0.176, 2.179, 18.118], [4.292, 3.326, 23.168], [5.988, 9.437, 17.345], [6.044, 8.616, 25.114], [9.542, 8.615, 25.126], [7.803, 8.578, 23.163], [5.731, 6.302, 17.39], [2.54, 6.177, 25.175], [4.029, 10.276, 19.381], [4.292, 0.601, 23.359], [9.539, 4.735, 23.65], [7.791, 5.854, 23.355], [6.043, 0.924, 25.172], [2.603, 7.587, 20.702], [9.003, 5.908, 19.698], [4.291, 7.324, 24.746], [3.788, 2.124, 15.975], [0.784, 8.578, 23.163], [7.794, 3.328, 23.166], [9.42, 4.472, 21.272], [5.167, 7.764, 19.597], [9.177, 1.897, 20.258], [0.791, 0.605, 23.357], [2.538, 4.737, 23.653], [4.29, 5.851, 23.36], [0.203, 3.093, 20.052], [4.417, 1.848, 17.91], [6.043, 3.366, 25.121], [2.525, 10.031, 21.565], [7.794, 0.604, 23.354], [2.381, 3.482, 16.017], [7.559, 4.433, 19.283], [0.79, 3.326, 23.17], [2.537, 8.617, 25.114], [6.042, 6.176, 25.173], [7.794, 2.071, 24.748], [6.042, 4.738, 23.65], [5.933, 0.671, 18.561], [4.293, 8.576, 23.163], [6.48, 1.777, 20.123], [1.417, 6.151, 16.702], [6.683, 7.806, 18.245], [7.53, 7.194, 20.304], [9.616, 9.712, 21.536], [6.067, 4.409, 21.557], [7.793, 7.324, 24.746], [7.478, 1.518, 17.496], [9.537, 3.363, 25.124], [7.823, 8.995, 21.055], [9.108, 0.777, 18.311], [0.788, 7.324, 24.747], [0.086, 4.749, 18.911], [9.538, 6.172, 25.175], [9.542, 9.986, 23.648], [9.541, 0.92, 25.175], [0.789, 5.852, 23.359], [4.129, 8.862, 20.93], [9.832, 4.162, 15.87], [7.782, 9.836, 19.22], [0.802, 4.343, 17.033], [2.541, 3.366, 25.125], [0.791, 2.071, 24.752], [1.158, 5.227, 13.985], [10.363, 6.419, 11.656], [9.559, 10.114, 16.848], [4.814, 9.153, 9.622], [5.111, 5.356, 19.663], [5.306, 3.366, 15.745], [6.564, 5.459, 14.219], [4.452, 5.697, 15.376], [7.234, 6.596, 12.408], [8.488, 6.778, 17.86], [8.359, 0.078, 12.34], [7.198, -0.046, 15.128], [4.16, 1.983, 21.161], [1.058, 9.883, 19.169], [4.219, 1.37, 14.072], [7.489, 4.537, 16.601], [0.052, 8.045, 17.553], [5.863, 3.291, 13.442], [2.459, 0.638, 16.709], [3.385, 8.364, 17.277], [0.273, 1.4, 15.152]]}, "run_times": ["melt and quench of 2 cells with the learned potential PET-MAD, 64 runs (165 atoms): 2,137 to 5,387 s each on 4 vCPUs (AMD EPYC, Intel Xeon).", "r²SCAN relaxation, 121 runs (165 atoms): 129 to 1,321 s each on 16 vCPUs (AMD EPYC, Intel Xeon).", "HSE06 single point, 4 runs (165 atoms): 450 to 978 s each on 16 vCPUs (AMD EPYC, Intel Xeon)."]}